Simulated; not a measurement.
{"formula": "Ce2NiPdGe4", "space_group": "Amm2", "property": "electric field gradients and quadrupole couplings", "method": {"name": "r²SCAN", "program": "our DFT code", "known_error": "In our tests on 74 crystals, none a known magnet or with a U, 83 quadrupole couplings lay typically 10% from the measured ones, but small ones can be far off, and in four salts with nearly degenerate d orbitals Fe's Mössbauer splittings were mostly 1.6 to 3 times too large."}, "notes": ["The gradients are for atoms at rest. Vzz is the tensor's principal value of largest size. A coupling is the size of eQVzz/h, for the isotope's tabulated quadrupole moment Q (Stone, IAEA, INDC(NDS)-0833, 2021). A site's number counts its element's sites in the structure's order.", "Spin–orbit coupling is left out, which can move the gradients at and beside Ce. In our tests it moved some heavy elements' by next to nothing, and Bi's in Bi₂Se₃ by over half.", "The gradient at Pd is what is left of large parts that cancel. In our repeats of gradients over 0.3 × 10²¹ V/m² that passed our other checks, our DFT code's and VASP's sizes differed by over a quarter at 3 of 36 sites of Pd and 12 of 55 of Pt.", "The gradient at Ni is less sure than the known error says. In our repeats of gradients over 0.3 × 10²¹ V/m² that passed our other checks, our DFT code's and VASP's sizes differed by over a quarter at 17 of 48 sites of Ni and 12 of 44 of Ir, against 4% of all others.", "The remaining notes are on the crystal's structure and ground state.", "r²SCAN leaves the 4f electron of trivalent Ce at the Fermi level, which can make an insulator a metal. A partly filled 4f shell has several states in r²SCAN, and a calculation can end in one that is up to 0.1 eV per atom above the lowest.", "r²SCAN can give a metal moments that are too large, or that the real one lacks, and can choose the wrong order."], "caution": "Some of these results are doubtful; see the notes after them.", "values": {"sites": {"Ce1": {"Vzz_1e21_V_per_m2": null}, "Ce2": {"Vzz_1e21_V_per_m2": null}, "Ni": {"Vzz_1e21_V_per_m2": -1.5, "asymmetry": 0.52, "isotope": "61Ni", "quadrupole_coupling_size_MHz": 5.86, "highest_NQR_line_MHz": 3.06}, "Pd": {"Vzz_1e21_V_per_m2": -2.15, "asymmetry": 0.2, "isotope": "105Pd", "quadrupole_coupling_size_MHz": 34.3, "highest_NQR_line_MHz": 10.2}, "Ge1": {"Vzz_1e21_V_per_m2": -9.74, "asymmetry": 0.33, "Vzz_axis": "along c", "isotope": "73Ge", "quadrupole_coupling_size_MHz": 46.1, "highest_NQR_line_MHz": 7.62}, "Ge2": {"Vzz_1e21_V_per_m2": 9.45, "asymmetry": 0.02, "Vzz_axis": "along a", "isotope": "73Ge", "quadrupole_coupling_size_MHz": 44.8, "highest_NQR_line_MHz": 7.46}, "Ge3": {"Vzz_1e21_V_per_m2": 9.18, "asymmetry": 0.15, "Vzz_axis": "along a", "isotope": "73Ge", "quadrupole_coupling_size_MHz": 43.5, "highest_NQR_line_MHz": 7.23}, "Ge4": {"Vzz_1e21_V_per_m2": -9.55, "asymmetry": 0.64, "Vzz_axis": "along c", "isotope": "73Ge", "quadrupole_coupling_size_MHz": 45.3, "highest_NQR_line_MHz": 7.29}}}, "structure": {"cell": {"a": 4.284, "b": 4.306, "c": 16.996}, "sites": [["Ce", "2a", 0, 0, 0], ["Ce", "2b", 0.5, 0, 0.2161], ["Ni", "2a", 0, 0, 0.7883], ["Pd", "2b", 0.5, 0, 0.4284], ["Ge", "2a", 0, 0, 0.3518], ["Ge", "2a", 0, 0, 0.6514], ["Ge", "2b", 0.5, 0, 0.5725], ["Ge", "2b", 0.5, 0, 0.8521]], "relaxed_in": "r²SCAN", "starting_structure": "a calculated one from the Open Quantum Materials Database"}, "ground_state": {"method": "r²SCAN", "program": "our DFT code", "energy_above_hull_meV_per_atom": 10, "magnetic_order": "ferrimagnetic"}, "notes_on_the_results": {"notes": ["In 10²¹ V/m², Vzz comes out as −7.61 (asymmetry 0.55) at Ce1 and +2.63 (asymmetry 0.04) at Ce2. That isn't given as a value, since the f shell may be partly filled, and this calculation can't be relied on for which of its orbitals are filled.", "By Löwdin's projections, Ge1's p orbital along the axis of Vzz holds 1.10 electrons, and the two across it 0.90 each on average; Ge2's p orbital along the axis of Vzz holds 0.84 electrons, and the two across it 1.05 each on average; Ge4's p orbital along the axis of Vzz holds 1.10 electrons, and the two across it 0.90 each on average. These counts move charge from anions to cations, so they compare only between sites with like neighbours, and to about 0.03 electron. In our tests such counts followed large changes of a gradient, but not always those of about 10%.", "At Ni and Pd, a coarser mesh of k-points may change the gradient by up to a quarter, or by 0.04 × 10²¹ V/m² where it is small.", "The gradients are those of the magnetic state, whose order, uneven filling of the orbitals or slight distortion can give a site a gradient or an asymmetry that the structure's symmetry forbids. Where it makes a site's atoms differ, the largest is given. Vzz runs from −7.61 to +3.37 at Ce1 and from −1.50 to −1.30 at Ni. An NQR line leaves out the hyperfine field of that order, which would split it."]}, "run_times": {"this_property": ["Our DFT code, r²SCAN single point with electric field gradients, 2 runs (16 atoms, spin-polarised): 6.3 min (256 k-points) and 61 min (648 k-points) on 16 vCPUs (Intel Xeon).", "Our DFT code, r²SCAN single point (16 atoms, 256 k-points, spin-polarised): 24 min on 16 vCPUs (Intel Xeon).", "Together these used 24 vCPU-hours."]}}